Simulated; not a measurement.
{"formula": "Cu2Al", "space_group": "Cmcm", "property": "electric field gradients and quadrupole couplings", "method": {"name": "r²SCAN", "program": "dft", "known_error": "In our tests on 74 crystals, 83 quadrupole couplings of various elements lay typically 10% from the measured ones, and within 25% four times in five, though small ones can be far off."}, "notes": ["The gradients are for atoms at rest. Vzz is the tensor's principal value of largest size. A coupling is the size of eQVzz/h, for the isotope's tabulated quadrupole moment Q (Stone, IAEA, INDC(NDS)-0833, 2021)."], "caution": "Some of these results are doubtful; see the notes after them.", "structure": {"cell": {"a": 7.974, "b": 4.365, "c": 4.246}, "sites": [["Cu", "8g", 0.1673, 0.1968, 0.25], ["Al", "4c", 0, 0.7058, 0.25]], "relaxed_in": "r²SCAN", "starting_structure": "a calculated one, made by putting other elements into a structure from the Materials Project or the Crystallography Open Database and relaxing it with the learned potential PET-OMat"}, "values": {"sites": {"Cu": {"Vzz_1e21_V_per_m2": -1.06, "asymmetry": 0.12, "Vzz_axis": "along a (along its bonds to Al and Cu)", "isotope": "63Cu", "quadrupole_coupling_size_MHz": 5.61, "highest_NQR_line_MHz": 2.81}, "Al": {"Vzz_1e21_V_per_m2": -0.41, "asymmetry": 0.27, "isotope": "27Al", "quadrupole_coupling_size_MHz": 1.46, "highest_NQR_line_MHz": 0.432}}}, "ground_state": {"method": "r²SCAN", "program": "dft", "energy_above_hull_meV_per_atom": 8, "magnetic_order": "none"}, "notes_on_the_results": {"notes": ["At Cu, a coarser mesh of k-points changes the gradient by 6%.", "Among the atoms of Cu, Vzz lies along 2 different directions.", "By Löwdin's projections, Cu's d orbitals hold 9.74 electrons, and dxy + dx²−y² − (dxz + dyz)/2 − dz² is 0.00, with z along the axis of Vzz. These counts move charge from anions to cations, so they compare only between sites with like neighbours, and to about 0.03 electron. A positive imbalance makes Vzz more positive, but uneven p orbitals, which aren't counted, often outweigh it.", "At Al, a coarser mesh of k-points may change the gradient by up to a quarter, or by 0.04 × 10²¹ V/m² where it is small."]}, "run_times": {"this_property": ["r²SCAN single point with electric field gradients (6 atoms, 5,488 k-points): 16 s on 16 vCPUs (AMD EPYC).", "r²SCAN single point with electric field gradients (6 atoms, 2,640 k-points): 25 s on 4 vCPUs (AMD EPYC).", "r²SCAN single point (6 atoms, 1,152 k-points): 18 s on 4 vCPUs (AMD EPYC).", "Together these used 7.1 vCPU-minutes."]}}